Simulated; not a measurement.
{"formula": "Ba6IrPtAu2", "space_group": "R3", "property": "plasma frequency and Fermi velocity", "method": {"name": "r²SCAN", "program": "The DFT code and BoltzTraP2 26.3.1", "known_error": "In our tests on 28 metals, its plasma frequencies missed the measured ones by 13% in the median and were mostly too high, most of all in the magnets Fe and FeSn, at 1.7 and 2.6 times the measured."}, "notes": ["BoltzTraP2 interpolated the bands from 825 irreducible k-points. The sums over the Fermi surface are at 300 K, without spin–orbit coupling. The plasma frequency is Drude's, unscreened. All electrons are taken to have one mean free path λ, which isn't calculated. Correlations that make electrons heavier are left out."], "values": {"plasma_frequency_eV": 2.01, "rms_fermi_velocity_1e5_m_per_s": 2.94, "resistivity_times_mean_free_path_1e-16_ohm_m2": 39.2, "lowest_plasma_frequency_eV": 1.96, "highest_plasma_frequency_eV": 2.11, "resistivity_times_mean_free_path_along_best_axis_1e-16_ohm_m2": 38.9, "resistivity_times_mean_free_path_along_worst_axis_1e-16_ohm_m2": 39.4}, "structure": {"cell": {"a": 7.975, "c": 22.147}, "sites": [["Ba", "9b", 0.0008, 0.3685, 0], ["Ba", "9b", 0.0412, 0.6954, 0.8365], ["Ir", "3a", 0, 0, 0.2562], ["Pt", "3a", 0, 0, 0.7555], ["Au", "3a", 0, 0, 0.0686], ["Au", "3a", 0, 0, 0.5701]], "relaxed_in": "r²SCAN", "starting_structure": "a calculated one from the Alexandria database"}, "ground_state": {"method": "r²SCAN", "program": "dft", "energy_above_hull_meV_per_atom": 61, "magnetic_order": "none"}, "notes_on_the_results": {"notes": ["The plasma frequency is 1.96 eV in the ab plane and 2.11 along c, with a root mean square of 2.01. On their own k-mesh, these sums have 0.73 states per eV and atom at the Fermi level.", "The resistivity times λ is 39.4 × 10⁻¹⁶ Ω m² in the ab plane and 38.9 along c, with a harmonic mean of 39.2."]}, "run_times": {"this_property": ["r²SCAN single point with band energies, 7 runs (10 atoms, 5×5×5 k-mesh): from 14 s (bands at 40 k-points) to 74 s (bands at 825 k-points) on 16 vCPUs (AMD EPYC), summing to 4.6 min.", "BoltzTraP2, band interpolation and Boltzmann transport, 4 runs (10 atoms, 6 bands): from 2 s (40 irreducible k-points) to 4 s (825 irreducible k-points) on 4 vCPUs (AMD EPYC), summing to 10 s.", "Together these used 75 vCPU-minutes."]}}